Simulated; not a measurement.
{"formula": "Sc2MnGeSi", "space_group": "C2/m", "property": "plasma frequency and Fermi velocity", "method": {"name": "r²SCAN", "program": "The DFT code and BoltzTraP2 26.3.1", "known_error": "In our tests on 28 metals, its plasma frequencies missed the measured ones by 13% in the median and were mostly too high, most of all in the magnets Fe and FeSn, at 1.7 and 2.6 times the measured."}, "notes": ["BoltzTraP2 interpolated the bands from 907 irreducible k-points. The sums over the Fermi surface are at 300 K, without spin–orbit coupling. The plasma frequency is Drude's, unscreened. All electrons are taken to have one mean free path λ, which isn't calculated. Correlations that make electrons heavier are left out.", "These are the figures of the magnetic order that is given, and can change much with that order.", "The remaining notes are on the crystal's structure and ground state.", "r²SCAN can give a metal moments that are too large, or that the real one lacks, and can choose the wrong order."], "structure": {"cell": {"a": 10.276, "b": 4.02, "c": 9.605, "beta": 117.9}, "sites": [["Sc", "4i", 0.0069, 0, 0.1747], ["Sc", "4i", 0.1846, 0, 0.6109], ["Mn", "4i", 0.2746, 0, 0.1295], ["Ge", "4i", 0.4764, 0, 0.6183], ["Si", "4i", 0.3662, 0, 0.934]], "relaxed_in": "r²SCAN", "starting_structure": "a calculated one from the Open Quantum Materials Database"}, "values": {"plasma_frequency_eV": 1.27, "rms_fermi_velocity_1e5_m_per_s": 1.68, "resistivity_times_mean_free_path_1e-16_ohm_m2": 58.5, "lowest_plasma_frequency_eV": 1.12, "highest_plasma_frequency_eV": 1.5, "resistivity_times_mean_free_path_along_best_axis_1e-16_ohm_m2": 41.7, "resistivity_times_mean_free_path_along_worst_axis_1e-16_ohm_m2": 75.6}, "ground_state": {"method": "r²SCAN", "program": "dft", "energy_above_hull_meV_per_atom": 0, "magnetic_order": "antiferromagnetic"}, "notes_on_the_results": {"notes": ["The plasma frequency is 1.50 eV at 3° from c, 1.15 at 3° from the normal to the bc plane and 1.12 along b, with a root mean square of 1.27. On their own k-mesh, these sums have 0.38 states per eV and atom at the Fermi level.", "The resistivity times λ is 41.7 × 10⁻¹⁶ Ω m² along c, 70.8 normal to the bc plane and 75.6 along b, with a harmonic mean of 58.5."]}, "run_times": {"this_property": ["r²SCAN single point with band energies, 5 runs (10 atoms, 540 k-points, spin-polarised): from 43 s (bands at 134 k-points) to 1.7 min (bands at 907 k-points) on 16 vCPUs (AMD EPYC), summing to 5.5 min.", "BoltzTraP2, band interpolation and Boltzmann transport, 3 runs (10 atoms, 10 bands): from 5 s (134 irreducible k-points) to 8 s (907 irreducible k-points) on 4 vCPUs (AMD EPYC), summing to 18 s.", "Together these used 90 vCPU-minutes."]}}